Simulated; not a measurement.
{"subject": "Diffusion of one Cu adatom at an A step (with a square microfacet), with Ag in every second site of its edge, of Cu(111)", "series": ["Cu adatoms at an A step (with a square microfacet) of Cu(111), with a solute in its edge, in which the solute changes"], "substrate": "The cell has Ag₂Cu₇₈ and one adatom, in 10.07 × 10.38 Å at 90°, and is 23.7 Å high. It was cut from the fcc crystal (a = 3.561 Å in r²SCAN+rVV10), with close-packed rows along x, and its lowest 40 atoms are held. The slab is the vicinal (3 2 2) face, whose straight steps have no kinks and lie only four or five rows apart. The added element's arrangement is a chosen model, and wasn't compared with others, such as mixed, clustered or misfitted ones. The clean slab was relaxed in each semilocal method, also from one random shake, which found nothing lower by over 0.02 eV. No other reconstruction was tried, whatever the real face does.", "method": {"r²SCAN+rVV10": "Plane-wave PAW in the DFT code, with a cutoff of 450 eV (the middle of a smooth one), 3 × 3 k-points centred on Γ, Gaussian smearing of 0.15 eV extrapolated to zero, and a dipole correction. Sites and saddles were run without spin, unless a test of each found a lower magnetic state. Each site and saddle is converged to 0.03 eV/Å on DFT's own forces, and each saddle's DFT curvature along its path is negative or nearly zero, unless a doubt says otherwise. Forces had an SCF tolerance of 1e-6 eV an atom, which is looser than the default. Each energy had the default, and the program's search for lower electronic states.", "PBEsol": "Converged in the same way at its own lattice constant (+0.1%), with a cutoff of 420 eV. Its points began at r²SCAN+rVV10's, and it had no search of its own for other sites or paths.", "RPBE": "Converged in the same way at its own lattice constant (+3.2%), with a cutoff of 420 eV. Its points began at r²SCAN+rVV10's, and it had no search of its own for other sites or paths.", "search": "The learned potential PET-MAD-S v1.6.0, corrected to this case's 38 r²SCAN+rVV10 points, proposed the structures. From 25 unlike places it found 6 sites and traced 6 paths between sites, and 3 exchanges with one surface atom, of which DFT followed the lowest if it came within about 0.6 eV of the hops. Every energy here is DFT's, but which sites a saddle joins, and the stability of each point in other directions, rest on that corrected potential.", "left_out": "The energies have no zero-point or thermal part, and no spin–orbit coupling. The cell is neutral, and the surface has no defects but those named."}, "known_errors": ["Against 5 measured barriers along steps, r²SCAN+rVV10's median error is 35% (0.27 eV), and against 10 measured Ehrlich–Schwoebel barriers it is 0.15 eV (120% of their mean size), with 0.68 eV the worst. PBEsol's are 39% and 136%, and RPBE's 30% and 98%. Always guessing the median measured value would err by 18% and 0.05 eV (44%), so both miss our marks. It was noticed afterwards that one measured descent probably counts from a trap at the step's brink. Counted so, r²SCAN+rVV10's median error falls to 0.10 eV (85%), which still misses. Real steps have kinks, at which descent can be easier. On flat faces, mostly of metals, r²SCAN+rVV10's barriers have a median error of 26% against 87 measurements, which misses our mark of 20%.", "Against 26 measured adsorption energies of metal atoms, nearly all on metals, r²SCAN+rVV10's median error is 26% (0.53 eV; always guessing the measured median gives 15%), and it binds too strongly in 21. That misses our mark of 10%.", "A harder search from other starts, begun on another potential, was made for 7 random cases of this sort (1 slower one had not ended, and may do worse). It changed none of 27 barriers by over 0.03 eV, and 1 more had a value in only one of the searches. Rearranged structures are only met by chance, and it met one over 0.1 eV below the usual search's lowest in none of those cases.", "In 4 random cases at steps, one more layer with a finer k-mesh and more vacuum changed barriers by a mean of 0.02 eV (4% of their mean size) and at most 0.05 eV, and adsorption energies by a mean of 0.01 eV (1% or less of their mean size) and at most 0.01 eV. It changed one case's Ehrlich–Schwoebel barriers by more, from +0.09 to -0.06 eV by a hop, and from -0.07 to -0.16 by exchange. Wider terraces weren't tried. "], "meanings": "An adsorption energy is from the clean slab and the free atom, and is negative where the atom binds. The terrace's hop runs along the step, between the first and second rows behind the edge's own. A barrier for descending counts from the lowest site at the brink, or from the terrace's if the brink has none. An Ehrlich–Schwoebel barrier is the descent's saddle less that of the terrace's hop. In an exchange the adatom takes the place of an atom of the edge, and pushes it out to the step's foot. Exchange on the terrace and along the foot isn't covered, though on some (100) faces it is the terrace's easier move.", "energies_eV": {"barrier for hopping on the terrace": {"r²SCAN+rVV10": 0.064, "PBEsol": 0.065, "RPBE": 0.057}, "barrier for hopping along the step's foot": {"r²SCAN+rVV10": 0.299, "PBEsol": 0.305, "RPBE": 0.249}, "barrier for descending by a hop": {"r²SCAN+rVV10": 0.812, "PBEsol": 0.791, "RPBE": 0.625}, "Ehrlich–Schwoebel barrier, by a hop": {"r²SCAN+rVV10": 0.681, "PBEsol": 0.649, "RPBE": 0.499}, "barrier for descending by exchange": {"r²SCAN+rVV10": 0.309, "PBEsol": 0.341, "RPBE": 0.288}, "Ehrlich–Schwoebel barrier, by exchange": {"r²SCAN+rVV10": 0.178, "PBEsol": 0.2, "RPBE": 0.162}, "energy at the step's foot, from the terrace": {"r²SCAN+rVV10": -0.58, "PBEsol": -0.594, "RPBE": -0.408}, "adsorption energy at the step's foot": {"r²SCAN+rVV10": -3.762, "PBEsol": -3.704, "RPBE": -2.728}}, "agreement_between_methods": ["The barrier for hopping along the step's foot spans 0.056 eV among these 3 methods, or 20% of their mean size.", "The adsorption energy at the step's foot spans 1.034 eV among these 3 methods, or 30% of their mean size.", "Of descent by a hop and descent by exchange, descent by exchange is lower in r²SCAN+rVV10, PBEsol and RPBE.", "They agree on the sign of each energy that more than one of them gives."], "rates_per_second": {"about": "At 25, 100, 250 and 400 °C, for crossing one copy of that saddle from the site that its barrier counts from, by transition-state theory with no tunnelling or recrossing. Every method takes r²SCAN+rVV10's prefactors, which treat the adatom alone, on a held slab, as a quantum harmonic oscillator. The prefactors haven't been checked against measurements, and an error of 0.1 eV in a barrier changes a rate 49-fold at 25 °C and 5.6-fold at 400 °C.", "hopping on the terrace": {"prefactor": "2.0e12, 2.0e12, 2.0e12, 2.0e12 (from vibrations of 2.5, 2.8 and 5.8 THz at the site, and 3.5 and 5.8 THz across the saddle)", "note": "The barrier is under 3 kT from 25 °C in r²SCAN+rVV10, PBEsol and RPBE. The motion is then no longer by separate hops, and the rate is only a scale.", "r²SCAN+rVV10": "1.6e11, 2.7e11, 4.7e11, 6.5e11", "PBEsol": "1.6e11, 2.6e11, 4.6e11, 6.4e11", "RPBE": "2.1e11, 3.3e11, 5.5e11, 7.3e11", "fastest_over_slowest": "1.4, 1.3, 1.2, 1.1"}, "hopping along the step's foot": {"prefactor": "3.2e12, 3.2e12, 3.2e12, 3.2e12 (from vibrations of 3.1, 4.4 and 5.2 THz at the site, and 4.1 and 5.5 THz across the saddle)", "r²SCAN+rVV10": "2.9e7, 2.9e8, 4.2e9, 1.8e10", "PBEsol": "2.3e7, 2.4e8, 3.7e9, 1.7e10", "RPBE": "2.0e8, 1.4e9, 1.3e10, 4.4e10", "fastest_over_slowest": "8.8, 5.7, 3.5, 2.6"}, "descending by a hop": {"prefactor": "2.8e12, 2.8e12, 2.8e12, 2.8e12 (from vibrations of 2.4, 2.9 and 5.7 THz at the site, and 2.7 and 5.6 THz across the saddle)", "r²SCAN+rVV10": "5.2e-2, 3.0e1, 4.2e4, 2.3e6", "PBEsol": "1.2e-1, 5.8e1, 6.6e4, 3.3e6", "RPBE": "7.6e1, 1.0e4, 2.6e6, 5.8e7", "fastest_over_slowest": "1.4e3, 3.4e2, 63, 25"}, "descending by exchange": {"prefactor": "2.0e12, 2.0e12, 2.0e12, 2.0e12 (assumed to be that for hopping on the terrace, so these rates may be tenfold off or more)", "r²SCAN+rVV10": "1.2e7, 1.3e8, 2.1e9, 9.5e9", "PBEsol": "3.4e6, 4.8e7, 1.0e9, 5.5e9", "RPBE": "2.6e7, 2.5e8, 3.3e9, 1.4e10", "fastest_over_slowest": "7.9, 5.2, 3.2, 2.5"}}, "sites_and_saddles_in_r²SCAN+rVV10": {"terrace site": {"nearest_neighbours_A": "1 Cu at 2.34, 1 Cu at 2.35, 1 Cu at 2.36", "distance_beyond_the_edge's_row_A": -3.6, "height_over_the_edge's_row_A": 1.88, "most_displaced_atom_of_the_slab": "Cu, by 0.04 Å", "adatom's_Bader_charge_e": 0.04, "adatom's_Hirshfeld_moment_muB": 0.0, "change_in_the_work_function_eV": -0.31, "atoms_around_the_adatom_A": "Cu 0.00 0.00 0.00; Cu 1.27 0.29 -1.94; Cu -1.30 0.29 -1.93; Cu -0.02 -1.84 -1.48; Cu -0.02 2.38 -2.28; Cu 2.50 -1.81 -1.46; Cu -2.53 -1.81 -1.46; Cu -0.02 0.57 -4.07; Cu 1.24 -1.57 -3.63; Cu -1.27 -1.57 -3.63; Cu 2.51 2.40 -2.33; Cu -2.54 2.40 -2.32"}, "saddle on the terrace": {"energy_over_the_terrace_site_eV": 0.064, "nearest_neighbours_A": "1 Cu at 2.29, 1 Cu at 2.30, 1 Cu at 2.67", "distance_beyond_the_edge's_row_A": -3.14, "height_over_the_edge's_row_A": 1.87, "most_displaced_atom_of_the_slab": "Cu, by 0.13 Å", "adatom's_Bader_charge_e": 0.04, "adatom's_Hirshfeld_moment_muB": 0.0, "change_in_the_work_function_eV": -0.31, "adatom's_rough_share_of_the_motion_along_the_path": 0.98, "atoms_around_the_adatom_A": "Cu 0.00 0.00 0.00; Cu 0.70 -1.46 -1.63; Cu -0.64 0.77 -2.07; Cu -1.80 -1.31 -1.47; Cu 1.86 0.71 -1.90; Cu -0.59 -3.47 -1.19; Cu 0.65 2.85 -2.39; Cu -3.13 0.74 -1.98; Cu 3.19 -1.38 -1.55; Cu -0.60 -1.12 -3.72; Cu -1.88 2.86 -2.41"}, "site at the brink": {"energy_over_the_terrace_site_eV": -0.067, "nearest_neighbours_A": "1 Cu at 2.33, 2 Cu at 2.37", "distance_beyond_the_edge's_row_A": -1.21, "height_over_the_edge's_row_A": 1.85, "most_displaced_atom_of_the_slab": "Cu, by 0.13 Å", "adatom's_Bader_charge_e": 0.0, "adatom's_Hirshfeld_moment_muB": 0.0, "change_in_the_work_function_eV": -0.27, "atoms_around_the_adatom_A": "Cu 0.00 0.00 0.00; Cu 0.00 -1.67 -1.62; Cu 1.27 0.54 -1.93; Cu -1.27 0.54 -1.93; Ag 2.50 -1.68 -1.24; Ag -2.51 -1.68 -1.25; Cu 0.00 2.63 -2.34; Cu 1.27 -1.38 -3.65; Cu -1.27 -1.38 -3.66; Cu 0.00 0.77 -4.07"}, "saddle of the descent by a hop": {"energy_over_the_terrace_site_eV": 0.745, "nearest_neighbours_A": "1 Cu at 2.26, 1 Ag at 2.54", "distance_beyond_the_edge's_row_A": 1.18, "height_over_the_edge's_row_A": 1.73, "most_displaced_atom_of_the_slab": "Ag, by 0.07 Å", "adatom's_Bader_charge_e": 0.02, "adatom's_Hirshfeld_moment_muB": 0.0, "change_in_the_work_function_eV": -0.17, "adatom's_rough_share_of_the_motion_along_the_path": 0.97, "atoms_around_the_adatom_A": "Cu 0.00 0.00 0.00; Cu 0.65 0.84 -1.99; Ag -1.87 0.62 -1.59; Ag 3.14 0.62 -1.61; Cu 0.64 -1.15 -3.50; Cu -0.63 2.91 -2.28; Cu 1.91 2.91 -2.29; Cu -1.88 -1.18 -3.54; Cu -0.64 0.99 -4.02"}, "saddle of the descent by exchange": {"energy_over_the_terrace_site_eV": 0.242, "nearest_neighbours_A": "1 Cu at 2.33, 1 Cu at 2.37, 1 Ag at 2.47", "distance_beyond_the_edge's_row_A": -0.92, "height_over_the_edge's_row_A": 1.58, "most_displaced_atom_of_the_slab": "Ag, by 0.88 Å", "adatom's_Bader_charge_e": 0.02, "adatom's_Hirshfeld_moment_muB": 0.0, "change_in_the_work_function_eV": -0.16, "adatom's_rough_share_of_the_motion_along_the_path": 0.35, "atoms_around_the_adatom_A": "Cu 0.00 0.00 0.00; Cu 1.18 0.95 -1.76; Cu -1.34 0.92 -1.73; Ag -0.14 -2.26 -0.99; Cu 2.25 -1.14 -1.25; Cu -2.49 -1.16 -1.28; Cu -0.09 3.00 -2.14; Cu 1.14 -1.05 -3.41; Cu -1.32 -1.05 -3.41; Cu -0.09 1.12 -3.87; Cu 3.68 0.88 -1.71"}, "site at the step's foot": {"energy_over_the_terrace_site_eV": -0.58, "nearest_neighbours_A": "1 Cu at 2.35, 1 Cu at 2.41, 1 Cu at 2.45, 1 Cu at 2.48, 1 Ag at 2.60", "distance_beyond_the_edge's_row_A": 2.32, "height_over_the_edge's_row_A": -0.08, "most_displaced_atom_of_the_slab": "Cu, by 0.10 Å", "adatom's_Bader_charge_e": 0.03, "adatom's_Hirshfeld_moment_muB": 0.0, "change_in_the_work_function_eV": -0.05, "atoms_around_the_adatom_A": "Cu 0.00 0.00 0.00; Cu -1.14 0.33 -2.02; Cu 0.16 -1.83 -1.56; Cu 1.43 0.30 -1.96; Cu -1.06 2.22 -0.35; Ag 1.46 2.15 -0.04; Cu -2.34 -1.80 -1.54; Cu 0.18 2.48 -2.44; Cu 2.68 -1.80 -1.55; Cu -3.63 0.30 -2.00; Cu -1.09 -1.48 -3.73; Ag -3.59 2.10 -0.10; Cu -2.35 2.47 -2.44"}, "saddle along the step's foot": {"energy_over_the_terrace_site_eV": -0.281, "nearest_neighbours_A": "1 Cu at 2.32, 1 Cu at 2.36, 1 Cu at 2.53, 1 Ag at 2.61", "distance_beyond_the_edge's_row_A": 2.83, "height_over_the_edge's_row_A": -0.12, "most_displaced_atom_of_the_slab": "Cu, by 0.09 Å", "adatom's_Bader_charge_e": 0.06, "adatom's_Hirshfeld_moment_muB": 0.0, "change_in_the_work_function_eV": -0.09, "adatom's_rough_share_of_the_motion_along_the_path": 0.89, "atoms_around_the_adatom_A": "Cu 0.00 0.00 0.00; Cu 0.30 0.83 -2.14; Cu -1.00 -1.34 -1.66; Cu 1.52 -1.28 -1.56; Ag 0.30 2.59 -0.15; Cu -2.22 0.82 -1.97; Cu 2.82 0.84 -2.00; Cu -2.21 2.76 -0.42; Cu 0.28 -3.41 -1.20; Cu 0.28 -0.98 -3.81; Cu 2.80 2.79 -0.44; Cu -0.97 2.98 -2.51; Cu -3.50 -1.31 -1.63; Cu 1.55 2.99 -2.51"}}, "clean_surface": {"work_function_eV": {"r²SCAN+rVV10": 4.66, "PBEsol": 4.7, "RPBE": 4.36}}, "free_atom": {"moment_muB": {"r²SCAN+rVV10": 1.0, "PBEsol": 1.0, "RPBE": 1.0}}, "run_times": ["r²SCAN+rVV10 relaxation of a bulk metal in the DFT code (1 atoms): 8 s on 8 vCPUs (AMD EPYC).", "r²SCAN+rVV10 relaxation of a clean slab (80 atoms): 433 s on 16 vCPUs (AMD EPYC).", "search for sites and paths on the learned potential PET-MAD-S v1.6.0 (81 atoms): 654 s on 8 vCPUs (AMD EPYC).", "r²SCAN+rVV10 single points that steer the search in the DFT code, 5 runs (81 atoms): 97 to 131 s each on 16 vCPUs (AMD EPYC).", "search for sites and paths on the learned potential PET-MAD-S v1.6.0, corrected to the DFT points so far, 5 runs (81 atoms): 252 to 678 s each on 8 vCPUs (AMD EPYC).", "r²SCAN+rVV10 points that settle a minimum, and its search for lower states, in the DFT code, 5 runs (81 atoms): 385 to 775 s each on 16 vCPUs (AMD EPYC, Intel Xeon).", "r²SCAN+rVV10 points that settle a saddle, and its search for lower states, in the DFT code, 7 runs (81 atoms): 420 to 1,093 s each on 16 vCPUs (AMD EPYC, Intel Xeon).", "r²SCAN+rVV10 single point of a clean slab, with the search for lower states, in the DFT code (80 atoms): 473 s on 16 vCPUs (AMD EPYC).", "r²SCAN+rVV10 states of a free atom in the DFT code (1 atoms): 31 s on 8 vCPUs (AMD EPYC).", "r²SCAN+rVV10 single points for the adatom's vibrations in the DFT code, 6 runs (81 atoms): 188 to 556 s each on 16 vCPUs (AMD EPYC, Intel Xeon).", "PBEsol relaxation of a bulk metal in the DFT code (1 atoms): 7 s on 8 vCPUs (AMD EPYC).", "PBEsol relaxation of a clean slab, 2 runs (80 atoms): 28 to 638 s each on 16 vCPUs (AMD EPYC, Intel Xeon).", "PBEsol single point of a clean slab, with the search for lower states, in the DFT code (80 atoms): 304 s on 16 vCPUs (Intel Xeon).", "PBEsol states of a free atom in the DFT code (1 atoms): 11 s on 8 vCPUs (AMD EPYC).", "PBEsol points that settle a minimum, and its search for lower states, in the DFT code, 3 runs (81 atoms): 222 to 336 s each on 16 vCPUs (AMD EPYC).", "PBEsol points that settle a saddle, and its search for lower states, in the DFT code, 6 runs (81 atoms): 232 to 340 s each on 16 vCPUs (AMD EPYC, Intel Xeon).", "RPBE relaxation of a bulk metal in the DFT code (1 atoms): 6 s on 8 vCPUs (AMD EPYC).", "RPBE relaxation of a clean slab, 2 runs (80 atoms): 30 to 254 s each on 16 vCPUs (AMD EPYC).", "RPBE single point of a clean slab, with the search for lower states, in the DFT code (80 atoms): 269 s on 16 vCPUs (AMD EPYC).", "RPBE states of a free atom in the DFT code (1 atoms): 11 s on 8 vCPUs (AMD EPYC).", "RPBE points that settle a minimum, and its search for lower states, in the DFT code, 3 runs (81 atoms): 227 to 381 s each on 16 vCPUs (AMD EPYC, Intel Xeon).", "RPBE points that settle a saddle, and its search for lower states, in the DFT code, 6 runs (81 atoms): 261 to 509 s each on 16 vCPUs (AMD EPYC, Intel Xeon)."]}